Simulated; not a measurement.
{"formula": "MoF5", "space_group": "C2/m", "property": "relaxed structure and ground state", "method": {"name": "revPBE+D3", "program": "dft", "in_general": "The crystal is relaxed with density functional theory in a plane-wave PAW code, using revPBE+D3, with spin. That is revPBE, a GGA functional, with the D3(BJ) correction for dispersion forces. DFT starts from a learned potential's guess (PET-MAD or PET-OMat) where that lies near the starting structure, and from the starting structure too where the guess goes far. A few collinear magnetic orders are tried wherever a moment survives, and the relaxation keeps the starting symmetry unless such an order lowers it. All this is at 0 K, for perfectly ordered crystals, without zero-point energy, spin–orbit coupling or a Hubbard U."}, "caution": "Some of these results are doubtful; see the notes after them.", "structure": {"cell": {"a": 9.754, "b": 14.525, "c": 5.281, "beta": 95.41}, "sites": [["Mo", "4g", 0, 0.2025, 0], ["Mo", "4i", 0.2568, 0, 0.7493], ["F", "4i", 0.1357, 0, 0.4629], ["F", "4i", 0.3291, 0, 0.0821], ["F", "8j", 0.1034, 0.1842, 0.3035], ["F", "8j", 0.1133, 0.2909, 0.8759], ["F", "8j", 0.126, 0.1009, 0.8704], ["F", "8j", 0.1302, 0.4083, 0.358]], "relaxed_in": "revPBE+D3", "starting_structure": "a calculated one from the Materials Project", "before_relaxation": {"space_group": "C2/m", "cell": {"a": 9.505, "b": 14.109, "c": 5.052, "beta": 96.62}, "sites": [["Mo", "4g", 0, 0.2069, 0], ["Mo", "4i", 0.2596, 0, 0.7422], ["F", "4i", 0.1328, 0, 0.4434], ["F", "4i", 0.3372, 0, 0.0886], ["F", "8j", 0.1055, 0.1878, 0.3192], ["F", "8j", 0.1186, 0.2966, 0.8807], ["F", "8j", 0.1272, 0.1024, 0.8696], ["F", "8j", 0.1272, 0.4053, 0.3667]]}}, "values": {"volume_Å3_per_atom": 15.52, "density_g_per_cm3": 3.41, "formation_energy_eV_per_atom": -2.338, "band_gap_eV": 0.37, "least_direct_gap_eV": 0.37, "magnetic_order": "ferrimagnetic", "net_spin_moment_μB_per_formula_unit": 0.0, "largest_atomic_spin_moment_μB": 0.45}, "notes_on_the_results": {"notes": ["Relaxed MoF₅: space group C2/m, 24 atoms in the primitive cell, 15.52 Å³ per atom, 3.41 g/cm³", "Neighbours: Mo1 and Mo2 have 6 F (4 at 1.83 to 1.85 and 2 at 2.08 Å) [MoF₆ octahedron, uneven bonds, angles 84 to 96°]. F1, F2, F3, F4 and F6 have 1 Mo at 1.83 to 1.85 Å. F5 has 2 Mo at 2.08 Å (178° apart).", "The strongest bonds, judged by their lengths, form separate Mo₄F₂₀ groups, and the shortest contact between those is F–F at 2.71 Å.", "Formation energy: −2.338 eV per atom, from bcc Mo (space group Im-3m) and F₂ molecules.", "D3's coefficients for Mo aren't steady in this crystal. As its lengths go from 85% to 102%, their change moves D3's energy by 58 meV per atom, by the program s-dftd3. In our tests of HSE06+D3, crystals in which it moved by over 8 meV per atom typically came out 2% larger in volume than in r²SCAN+rVV10, and others 3% smaller. So this cell and its energy may be false.", "Magnetism: ferrimagnetic, with no net moment. Its opposed Mo moments are equal, as in an antiferromagnet, and it counts as ferrimagnetic only because no symmetry relates their sites. Spins are opposed in all of the Mo1–Mo2 pairs at 4.16 Å and in all at 5.05 Å. The pairs that F bridges at over 140° are Mo–F–Mo at 4.16 Å (178°), all opposed. The moments within atomic spheres, whose radii are about 0.4 of each atom's shortest bond and so grow with it, are Mo1 0.45, Mo2 −0.45, F4 0.06, F6 −0.06 μB.", "No state is clearly lower than this one, of those found from 23 collinear starts. On the structure relaxed from parallel spins, rougher runs with fewer k-points give the states these energies in meV per Mo, by the share of pairs that are opposed: all of Mo1–Mo2 at 4.17 Å, half at 5.05 Å and none of Mo1–Mo1 at 5.27 Å, −37; all of Mo1–Mo2 at 4.17 Å, none at 5.05 Å and all of Mo1–Mo1 at 5.27 Å, −37; all of Mo1–Mo2 at 4.17 Å, all at 5.05 Å and all of Mo1–Mo1 at 5.27 Å, −37; this order (all of Mo1–Mo2 at 4.17 Å, all at 5.05 Å and none of Mo1–Mo1 at 5.27 Å), −37; parallel, 0. With each relaxed and with the full k-points, this state lies 38 meV per Mo below parallel spins. The list leaves out further states, from −37 up. In the list, the state at 0 is a metal.", "Band gap (revPBE+D3): 0.37 eV, direct, at the zone-boundary point k = (0.5, 0.5, −0.5). Both edges belong to the spin of the negative moments. The valence bands are as high at Γ, to within 0.01 eV. Here k is in the reciprocal axes of the conventional cell."], "on_the_method": {"caveats": ["D3's coefficients for Mo aren't steady in this crystal. As its lengths go from 85% to 102%, their change moves D3's energy by 58 meV per atom, by the program s-dftd3. In our tests of HSE06+D3, crystals in which it moved by over 8 meV per atom typically came out 2% larger in volume than in r²SCAN+rVV10, and others 3% smaller. So this cell and its energy may be false.", "D3's coefficients change steeply with this crystal's size, which may have given it a false cell, energy, modulus or magnetic order."]}}, "run_times": {"this_calculation": ["revPBE+D3 single point, 3 runs (24 atoms): from 9 s (54 k-points, light settings) to 14 s (48 k-points, spin-polarised, light settings) on 4 vCPUs (AMD EPYC), summing to 35 s.", "revPBE+D3 single point, 24 runs (spin-polarised, light settings): from 5 s (24 atoms, 54 k-points) to 30 s (48 atoms, 24 k-points) on 16 vCPUs, summing to 5.0 min.", "revPBE+D3 relaxation, 6 runs (spin-polarised): from 12 s (24 atoms, 128 k-points, 2 steps) to 2.7 min (48 atoms, 64 k-points, 2 steps) on 16 vCPUs, summing to 5.9 min.", "revPBE+D3 single point with band energies, 2 runs (24 atoms, 128 k-points, spin-polarised): 17 s (bands at 68 k-points) and 22 s (bands at 119 k-points) on 16 vCPUs (AMD EPYC).", "s-dftd3, D3 dispersion energies at several volumes (24 atoms): 1 s on 4 vCPUs (AMD EPYC).", "Together these used 3.1 vCPU-hours."]}}